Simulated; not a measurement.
{"formula": "Ta2PtSe7", "space_group": "C2/m", "property": "Seebeck coefficient against doping and temperature", "of": {"carriers": "electrons"}, "method": {"name": "Boltzmann equation at a constant relaxation time, on r²SCAN's bands with spin–orbit coupling and without rVV10", "program": "The DFT code and BoltzTraP2 26.3.1", "known_error": "In our tests on six undoped semimetals at 300 K, it had the wrong sign in four, and missed the measured coefficients by 9 to 177 μV/K. In later tests with the DFT code on ScAs and WSi₂, whose bands overlap by over 1 eV, it had the right signs, and missed their small coefficients by up to 7 μV/K. Our only test on a doped crystal whose bands overlap by over 0.1 eV in r²SCAN was Cu₃SbSe₄, which is really a semiconductor, and there it missed measured coefficients by up to 340 μV/K. Our checks add no k-points between the lines that a note describes, so a value can occasionally be off by several times what they show, above all where many bands cross near an edge, as in a supercell."}, "notes": ["Each mass is that of one parabolic band with as many electrons and the same conductivity or Seebeck coefficient. Those are of the electrons alone, and count the undoped crystal's own among them.", "While one sign of carrier conducts, the coefficient depends on how the relaxation time changes with energy, and not on its length. The second set of values has scattering in proportion to the density of states, which in doped crystals missed measurements by more, nearly always falling short, and sometimes had the wrong sign. Among undoped semimetals it had the measured sign in CoSi, NbP, NbAs, TaAs and ScAs, but on r²SCAN's bands not in Fe₂VAl.", "Doping only moves the Fermi level in the static crystal's bands, which is crude at 10²¹ per cm³. Phonon drag and polarons are left out, and whether the crystal can be so doped or so heated isn't calculated."], "caution": "Some of these results are doubtful; see the notes after them.", "structure": {"cell": {"a": 14.217, "b": 3.547, "c": 18.822, "beta": 109.31}, "sites": [["Pt", "4i", 0.1899, 0, 0.2093], ["Ta", "4i", 0.2688, 0, 0.908], ["Ta", "4i", 0.3478, 0, 0.6016], ["Se", "4i", 0.0272, 0, 0.4187], ["Se", "4i", 0.0694, 0, 0.2934], ["Se", "4i", 0.1421, 0, 0.9891], ["Se", "4i", 0.2336, 0, 0.6955], ["Se", "4i", 0.2982, 0, 0.4475], ["Se", "4i", 0.3499, 0, 0.1706], ["Se", "4i", 0.4218, 0, 0.8717]], "relaxed_in": "r²SCAN+rVV10", "starting_structure": "a calculated one from the Materials Project"}, "values": {"net_doping_per_cm3": [1e+18, 1e+19, 1e+20, 1e+21], "seebeck_coefficient_microvolt_per_K": {"300 K": [-7, -7, -4, -32], "600 K": [-11, -11, -11, -39], "900 K": [-11, -11, -15, -40]}, "seebeck_coefficient_with_scattering_by_density_of_states_microvolt_per_K": {"300 K": [-7, -7, -3, -20], "600 K": [-14, -14, -16, -43], "900 K": [-26, -26, -29, -47]}, "seebeck_coefficient_by_axis_microvolt_per_K": {"best conducting": {"300 K": [-16, -16, -14, -36], "600 K": [-28, -28, -30, -48], "900 K": [-35, -35, -40, -52]}, "second": {"300 K": [11, 12, 20, 35], "600 K": [33, 34, 42, 113], "900 K": [56, 56, 62, 128]}, "third": {"300 K": [4, 4, 8, 47], "600 K": [14, 15, 20, 64], "900 K": [45, 45, 46, 60]}}, "conductivity_over_relaxation_time_1e18_per_ohm_m_s": {"300 K": [17, 17, 18, 22], "600 K": [17, 17, 17, 23], "900 K": [18, 18, 18, 24]}, "conductivity_over_relaxation_time_by_axis_1e18_per_ohm_m_s": {"best conducting": {"300 K": [35, 35, 37, 62], "600 K": [36, 36, 37, 65], "900 K": [39, 39, 40, 67]}, "second": {"300 K": [14, 14, 13, 2.3], "600 K": [12, 12, 12, 3.1], "900 K": [12, 12, 11, 4.0]}, "third": {"300 K": [3.1, 3.1, 3.0, 1.1], "600 K": [2.8, 2.8, 2.8, 1.4], "900 K": [2.8, 2.8, 2.7, 1.6]}}, "undoped_seebeck_coefficient_microvolt_per_K": {"300 K": -7, "600 K": -11, "900 K": -11}, "undoped_seebeck_coefficient_with_scattering_by_density_of_states_microvolt_per_K": {"300 K": -7, "600 K": -14, "900 K": -26}, "undoped_seebeck_coefficient_by_axis_microvolt_per_K": {"best conducting": {"300 K": -16, "600 K": -28, "900 K": -35}, "second": {"300 K": 11, "600 K": 33, "900 K": 55}, "third": {"300 K": 4, "600 K": 14, "900 K": 45}}, "undoped_conductivity_over_relaxation_time_1e18_per_ohm_m_s": {"300 K": 17, "600 K": 17, "900 K": 18}, "undoped_conductivity_over_relaxation_time_by_axis_1e18_per_ohm_m_s": {"best conducting": {"300 K": 35, "600 K": 36, "900 K": 39}, "second": {"300 K": 14, "600 K": 12, "900 K": 12}, "third": {"300 K": 3.1, "600 K": 2.8, "900 K": 2.8}}, "undoped_carriers_of_each_sign_per_cm3": {"300 K": 2.7e+20, "600 K": 2.9e+20, "900 K": 3.4e+20}, "fermi_level_above_the_conduction_band_bottom_eV": {"300 K": [0.13, 0.14, 0.16, 0.36], "600 K": [0.13, 0.14, 0.16, 0.36], "900 K": [0.14, 0.14, 0.16, 0.36]}, "conductivity_mass_in_electron_masses": {"300 K": [0.94, 0.95, 0.97, 1.3], "600 K": [1.0, 1.0, 1.0, 1.3], "900 K": [1.1, 1.1, 1.1, 1.3]}, "seebeck_mass_in_electron_masses": {"300 K": [0.76, 0.76, 0.73, 1.1], "600 K": [0.78, 0.78, 0.77, 0.85], "900 K": [0.78, 0.78, 0.77, 0.7]}, "highest_power_factor_over_relaxation_time_1e10_W_per_m_K2_s": {"300 K": 2.2, "600 K": 3.5, "900 K": 3.8}, "doping_at_that_power_factor_per_cm3": {"300 K": 1e+21, "600 K": 1e+21, "900 K": 1e+21}, "seebeck_coefficient_at_that_power_factor_microvolt_per_K": {"300 K": -32, "600 K": -39, "900 K": -40}, "overlap_of_these_bands_eV": 0.29}, "ground_state": {"method": "r²SCAN+rVV10", "program": "dft", "energy_above_hull_meV_per_atom": 4, "magnetic_order": "none"}, "notes_on_the_results": {"notes": ["The undoped crystal's own electrons and holes change the coefficient by 10 μV/K or more up to 10²⁰ per cm³ at 300 K, up to 10²¹ at 600 K and up to 10²¹ at 900 K, and the second set's often at heavier doping and lower temperature too. Those values hang on the overlap, and on giving electrons and holes the same relaxation time. r²SCAN can close a real gap.", "The bands have an overlap of 0.29 eV, against an overlap of 0.29 eV without spin–orbit coupling. A narrow gap or an overlap can change much with the method, and these results with it.", "The sums count the calculated bands' states within 1.2 eV of the band edges, with BoltzTraP2's limit on the Fermi function's argument (fd._FD_XMAX) set to 60. For the second set, our script finds the mean squared velocity at each energy in bins of 0.005 meV, on up to eight randomly shifted k-meshes.", "BoltzTraP2 interpolated the bands from 2,317 k-points that symmetry leaves distinct, and misses further points near the edges by about 1 meV. The crystal's lattice planes lie up to 17.8 Å apart, so each k-point near a band edge was put on a line of 16 across the zone, at right angles to those planes. As a check, the sums were repeated with lines of half as many, and with a Fourier series that is smoother from one line to the next, and on a coarser mesh of the interpolated bands, each time with other random shifts. That changes the given tables of Seebeck coefficients and conductivities by 1% or less, with a coefficient's size taken as at least 86 μV/K and at most 500.", "If the real crystal has a gap, even HSE06 may leave it too narrow or closed, since the structure was relaxed without one, which can move the bonds that set it.", "The undoped values hang on the overlap, and the coefficient above all on the assumption that electrons and holes have the same relaxation time.", "The values without an axis are for grains of all orientations side by side. In so low a symmetry the axes are the conductivity's principal ones, which are found anew at each doping and temperature. It can conduct under 5% as well along the second and along the third as it does at best, so the coefficient there is of little use, and a few carriers of the other sign can set it.", "The highest power factor is sought among the dopings of 10¹⁷ to 10²¹ per cm³ that give the coefficient the carriers' own sign, and leave the Fermi level within 0.5 eV of the overlap. At 300, 600 and 900 K it is still rising at one of those limits. At 300, 600 and 900 K its coefficient is under 100 μV/K in size, so the carriers' own conduction of heat would leave a poor thermoelectric."]}, "run_times": {"this_property": ["r²SCAN single point (20 atoms, 40 k-points): 21 s on 4 vCPUs (Intel Xeon).", "r²SCAN single point (20 atoms, 216 k-points): 14 s on 16 vCPUs (AMD EPYC).", "r²SCAN single point with band energies, 3 runs (20 atoms, 144 k-points): from 17 s (bands at 24 k-points) to 34 s (bands at 15 k-points) on 16 vCPUs, summing to 80 s.", "r²SCAN+SOC single point with band energies, 5 runs (20 atoms, 144 k-points): from 60 s (bands at 23 k-points) to 7.1 min (bands at 128 k-points) on 16 vCPUs, summing to 17 min.", "r²SCAN+SOC single point with band energies, 15 runs (20 atoms, 144 k-points): from 3.1 min to 7.7 min (both of those: bands at 129 k-points) on 16 vCPUs (Intel Xeon), summing to 66 min.", "BoltzTraP2, band interpolation and Boltzmann transport, 2 runs (20 atoms, 15 bands, 2,317 irreducible k-points): 1.9 to 2.3 min each on 16 vCPUs (Intel Xeon).", "BoltzTraP2, band interpolation and Boltzmann transport, 2 runs (20 atoms, 15 bands): 74 s (1,169 irreducible k-points) and 2.1 min (2,317 irreducible k-points) on 4 vCPUs (Intel Xeon).", "Together these used 24 vCPU-hours."]}}